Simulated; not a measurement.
{"formula": "Hf2Zr2Pd", "space_group": "C2/m", "property": "plasma frequency and Fermi velocity", "method": {"name": "r²SCAN", "program": "The DFT code and BoltzTraP2 26.3.1", "known_error": "In our tests on 28 metals, its plasma frequencies missed the measured ones by 13% in the median and were mostly too high, most of all in the magnets Fe and FeSn, at 1.7 and 2.6 times the measured."}, "notes": ["BoltzTraP2 interpolated the bands from 1564 irreducible k-points. The sums over the Fermi surface are at 300 K, without spin–orbit coupling. The plasma frequency is Drude's, unscreened. All electrons are taken to have one mean free path λ, which isn't calculated. Correlations that make electrons heavier are left out."], "values": {"plasma_frequency_eV": 3.79, "rms_fermi_velocity_1e5_m_per_s": 3.63, "resistivity_times_mean_free_path_1e-16_ohm_m2": 13.0, "lowest_plasma_frequency_eV": 3.35, "highest_plasma_frequency_eV": 4.4, "resistivity_times_mean_free_path_along_best_axis_1e-16_ohm_m2": 9.66, "resistivity_times_mean_free_path_along_worst_axis_1e-16_ohm_m2": 17.0}, "structure": {"cell": {"a": 11.154, "b": 3.337, "c": 7.87, "beta": 134.93}, "sites": [["Hf", "4i", 0.4125, 0, 0.6306], ["Zr", "4i", 0.2111, 0, 0.7985], ["Pd", "2a", 0, 0, 0]], "relaxed_in": "r²SCAN", "starting_structure": "a calculated one from the Alexandria database"}, "ground_state": {"method": "r²SCAN", "program": "dft", "energy_above_hull_meV_per_atom": 81, "magnetic_order": "none"}, "notes_on_the_results": {"notes": ["The plasma frequency is 4.40 eV along b, 3.54 at 20° from a and 3.35 at 20° from the normal to the ab plane, with a root mean square of 3.79. On their own k-mesh, these sums have 0.87 states per eV and atom at the Fermi level.", "The resistivity times λ is 9.66 × 10⁻¹⁶ Ω m² along b, 14.7 at 20° from a and 17.0 at 20° from the normal to the ab plane, with a harmonic mean of 13.0."]}, "run_times": {"this_property": ["r²SCAN single point with band energies (5 atoms, 432 k-points, bands at 224 k-points): 37 s on 4 vCPUs (Intel Xeon).", "r²SCAN single point with band energies, 4 runs (5 atoms, 432 k-points): from 13 s (bands at 320 k-points) to 27 s (bands at 1,564 k-points) on 16 vCPUs (Intel Xeon), summing to 74 s.", "BoltzTraP2, band interpolation and Boltzmann transport, 3 runs (5 atoms, 6 bands): from 5 s (224 irreducible k-points) to 12 s (1,564 irreducible k-points) on 4 vCPUs (AMD EPYC), summing to 22 s.", "Together these used 24 vCPU-minutes."]}}